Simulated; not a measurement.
{"formula": "ScAl", "space_group": "Pm-3m", "property": "relaxed structure and formation energy", "method": {"name": "r²SCAN", "program": "dft", "known_error": "On alloys and other crystals with few anions or none in our tests, it missed measured formation enthalpies by 0.05 eV per atom and volumes by 1.5% on average. Its competing phases and elements may have used any of our builds. Put on one zero, their energies agreed within 0.13 meV per atom in nine of ten, but about one magnetic run in fifty ended in another state."}, "notes": ["The hull is built from a list of measured and predicted phases of these elements, in the same method. Most of those were relaxed by a learned potential and then loosely by DFT, which in a few left the potential's cell as it was.", "In our tests the cohesive energies of 22 transition metals missed by 0.4 eV per atom on average, and a compound carries its elements' errors in proportion.", "The states at the Fermi level are averaged over about 0.1 eV.", "The formation energy is relative to hcp Sc (ferromagnetic in r²SCAN, unlike the real metal; the moments lower that metal by about 40 meV per Sc atom) and fcc Al.", "A real form can lie above another if it is made at high pressure or temperature. DFT can also misrank two forms, as r²SCAN puts rutile above anatase, and hcp Co above bcc."], "values": {"formation_energy_eV_per_atom": -0.472, "energy_above_hull_meV_per_atom": 6, "cohesive_energy_eV_per_atom": 4.28, "band_gap_eV": 0.0, "states_at_fermi_level_per_eV_per_atom": 0.36, "unenhanced_sommerfeld_coefficient_mJ_per_K2_per_mol_of_atoms": 0.85, "density_g_per_cm3": 3.12, "volume_Å3_per_atom": 19.14, "magnetic_order": "none", "dimensions_of_bonding": 3, "is_polar": false, "nearest_neighbours_Å": {"Sc–Al": 2.92}, "neighbours": {"Sc": "8 Al at 2.92 Å and 6 Sc at 3.37 Å", "Al": "8 Sc at 2.92 Å [cube]"}, "shortest_distances_of_other_pairs_Å": {"Al–Al": 3.37}, "lowest_mixture_of_other_formulas": [{"formula": "Sc2Al", "space_group": "P6_3/mmc", "share_of_atoms": 0.5, "formation_energy_eV_per_atom": -0.376, "structure_is_from": "the Materials Project"}, {"formula": "ScAl2", "space_group": "Fd-3m", "share_of_atoms": 0.5, "formation_energy_eV_per_atom": -0.53, "structure_is_from": "the Materials Project"}], "energy_above_that_mixture_meV_per_atom": -19}, "structure": {"cell": {"a": 3.37}, "sites": [["Sc", "1a", 0, 0, 0], ["Al", "1b", 0.5, 0.5, 0.5]], "relaxed_in": "r²SCAN", "before_relaxation": {"source": "a calculated one from the Open Quantum Materials Database", "space_group": "Pmma", "cell": {"a": 4.82, "b": 3.208, "c": 4.975}, "sites": [["Sc", "2e", 0.25, 0, 0.2019], ["Al", "2f", 0.25, 0.5, 0.693]]}}, "notes_on_the_results": {"notes": ["DFT reaches this structure both by itself and after a learned potential has taken the relaxation's first steps. No distortion of lower symmetry was looked for, except any that an order of spins or orbitals brings, so the crystal may be unstable against one.", "The crystal's relaxation began in space group Pmma with 4 atoms in the primitive cell, and ended within 0.03 Å of the higher symmetry of space group Pm-3m.", "The crystal lies 6 meV per atom above another structure of this formula, one from OQMD in space group Pbam. That structure has a formation energy of −0.479 eV per atom and 19.4 Å³ per atom, and is listed with 8 atoms in its primitive cell. On its own mesh of k-points, that structure's gap is zero in r²SCAN.", "The relaxed crystal is itself among the listed phases, one from the Materials Project, and the Materials Project or the COD lists a sample in that entry's space group, which needn't be the relaxed crystal's.", "No lower state came from starting with parallel or opposed spins. The first, coarse run had moments, which died in the relaxation."]}, "run_times": {"relaxation_and_ground_state": ["The learned potential PET-MAD, first guess at the structure, which DFT may not use (4 atoms): 11 s on 4 vCPUs (AMD EPYC).", "r²SCAN single point, 15 runs: from 4 s (2 atoms, 1,372 k-points, light settings) to 10 s (4 atoms, 432 k-points, spin-polarised, light settings) on 4 vCPUs (Intel Xeon), summing to 98 s.", "r²SCAN relaxation, 8 runs: from 7 s (4 atoms, 180 k-points, 2 steps) to 19 s (4 atoms, 504 k-points, 8 steps) on 4 vCPUs (Intel Xeon), summing to 84 s.", "r²SCAN relaxation (4 atoms, 2,800 k-points, 5 steps): 12 s on 16 vCPUs (Intel Xeon).", "r²SCAN single point with band energies (2 atoms, 1,024 k-points, bands at 190 k-points): 6 s on 4 vCPUs (Intel Xeon).", "Together these used 16 vCPU-minutes."]}}